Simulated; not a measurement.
{"formula": "La2Pd6Ga", "space_group": "P-3m1", "property": "relaxed structure and formation energy", "method": {"name": "r²SCAN", "program": "dft", "known_error": "On alloys and other crystals with few anions or none in our tests, it missed measured formation enthalpies by 0.05 eV per atom and volumes by 1.5% on average. Its competing phases and elements may have used any of our builds. Put on one zero, their energies agreed within 0.13 meV per atom in nine of ten, but about one magnetic run in fifty ended in another state."}, "notes": ["A learned potential took the relaxation's first steps, and DFT finished it. No distortion of lower symmetry was looked for, except any that an order of spins or orbitals brings, so the crystal may be unstable against one.", "The hull is built from a list of measured and predicted phases of these elements, in the same method. Most of those were relaxed by a learned potential and then loosely by DFT, which in a few left the potential's cell as it was.", "In our tests the cohesive energies of 22 transition metals missed by 0.4 eV per atom on average, and a compound carries its elements' errors in proportion.", "The states at the Fermi level are averaged over about 0.1 eV.", "The formation energy is relative to double hcp La, fcc Pd (ferromagnetic in r²SCAN, unlike the real metal; the moments lower that metal by about 10 meV per Pd atom) and α-Ga."], "structure": {"cell": {"a": 5.772, "c": 5.937}, "sites": [["La", "2d", "1/3", "2/3", 0.1975], ["Pd", "6i", 0.1709, 0.8291, 0.6907], ["Ga", "1a", 0, 0, 0]], "relaxed_in": "r²SCAN", "before_relaxation": {"source": "a calculated one from the Open Quantum Materials Database", "space_group": "P-3m1", "cell": {"a": 5.828, "c": 5.97}, "sites": [["La", "2d", "1/3", "2/3", 0.1987], ["Pd", "6i", 0.1714, 0.8286, 0.6906], ["Ga", "1a", 0, 0, 0]]}}, "values": {"formation_energy_eV_per_atom": -0.853, "energy_above_hull_meV_per_atom": 13, "cohesive_energy_eV_per_atom": 4.78, "band_gap_eV": 0.0, "states_at_fermi_level_per_eV_per_atom": 0.26, "unenhanced_sommerfeld_coefficient_mJ_per_K2_per_mol_of_atoms": 0.62, "density_g_per_cm3": 9.56, "volume_Å3_per_atom": 19.03, "magnetic_order": "none", "dimensions_of_bonding": 3, "is_polar": false, "nearest_neighbours_Å": {"Pd–Ga": 2.51, "La–Pd": 2.96}, "neighbours": {"La": "12 Pd (6 at 2.96, 3 at 3.35 and 3 at 3.42 Å)", "Pd": "1 Ga at 2.51 Å, 6 Pd (2 at 2.81, 2 at 2.84 and 2 at 2.96 Å) and 4 La (2 at 2.96, 1 at 3.35 and 1 at 3.42 Å)", "Ga": "6 Pd at 2.51 Å"}, "shortest_distances_of_other_pairs_Å": {"La–Ga": 3.53}, "lowest_mixture_of_other_formulas": [{"formula": "La4Pd12Ga", "space_group": "Im-3m", "share_of_atoms": 0.63, "formation_energy_eV_per_atom": -0.866, "structure_is_by_analogy": true}, {"formula": "LaPd4Ga", "space_group": "Cmmm", "share_of_atoms": 0.222, "formation_energy_eV_per_atom": -0.835, "structure_is_by_analogy": true}, {"formula": "LaPd2Ga", "space_group": "Pnma", "share_of_atoms": 0.148, "formation_energy_eV_per_atom": -0.898, "structure_is_from": "the Materials Project"}], "energy_above_that_mixture_meV_per_atom": 11}, "notes_on_the_results": {"notes": ["The crystal lies 13 meV per atom above another structure of this formula, one built by analogy with a form of La₂Pd₆Be, in space group R-3m. That structure has a formation energy of −0.867 eV per atom and 19.1 Å³ per atom, and is listed with 9 atoms in its primitive cell. On its own mesh of k-points, that structure's gap is zero in r²SCAN.", "The relaxed crystal is itself among the listed phases, one from OQMD.", "No lower state came from starting with parallel spins."]}, "run_times": {"relaxation_and_ground_state": ["The learned potential PET-MAD, first guess at the structure, which DFT may not use (9 atoms): 14 s on 4 vCPUs (AMD EPYC).", "r²SCAN single point, 5 runs (9 atoms): from 5 s (180 k-points, light settings) to 24 s (675 k-points) on 4 vCPUs, summing to 55 s.", "r²SCAN relaxation (9 atoms, 336 k-points, 4 steps): 11 s on 4 vCPUs (Intel Xeon 6975P-C).", "r²SCAN single point with band energies (9 atoms, 336 k-points, bands at 189 k-points): 26 s on 4 vCPUs (Intel Xeon 6975P-C).", "Together these used 7.1 vCPU-minutes."]}}